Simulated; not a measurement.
{"title": "SiH₃Cl(g) → SiH₃* + Cl*, at two bonded surface atoms (bare Si and bare Si) on otherwise H-covered Si(110)", "sort": "dissociative adsorption", "process": "epitaxy on Si from the vapour, or its doping, pretreatment or contamination", "equation": "SiH₃Cl(g) → SiH₃* + Cl*", "surface": "H-covered Si(110): unreconstructed. Each dangling bond bears H, except at the reacting site. The site is two bonded surface atoms (Si and Si), which are bare. What it costs to uncover a site isn't counted. In the equation, * marks a group on the surface.", "molecules": ["chlorosilane"], "series": [{"series": "dissociative adsorption, as the reaction changes (crystal: Si; face: (110); cover of the other sites: H; at two bonded surface atoms (bare Si and bare Si))", "what_changes": "the reaction", "here": "SiH₃Cl(g) → SiH₃* + Cl*"}, {"series": "dissociative adsorption, as the face changes (reaction: SiH₃Cl(g) → SiH₃* + Cl*; crystal: Si; cover of the other sites: H)", "what_changes": "the face", "here": "(110), at two bonded surface atoms (bare Si and bare Si)"}, {"series": "dissociative adsorption, as the crystal changes (reaction: SiH₃Cl(g) → SiH₃* + Cl*; face: (110); cover of the other sites: H; site: two bonded surface atoms)", "what_changes": "the crystal", "here": "Si, at two bonded surface atoms (bare Si and bare Si)"}, {"series": "dissociative adsorption, as the site changes (reaction: SiH₃Cl(g) → SiH₃* + Cl*; crystal: Si; face: (110); cover of the other sites: H)", "what_changes": "the site", "here": "at two bonded surface atoms (bare Si and bare Si)"}], "method": {"slab": "The slab has 5 atomic layers, and was built at the bulk's r²SCAN+rVV10 lattice constants. Its lowest layer is held, as is the underside's ending of H. The top's reconstruction and cover were chosen, and weren't tested against others. For this record DFT relaxed all but the 24 held atoms of the slab's 82 (Si₆₀H₂₂), in a periodic cell of 11.53 by 10.87 Å at 90° (1.25 nm²) that is 27.5 Å high.", "dft": "Plane-wave PAW DFT in our DFT code, with a cutoff of 510 eV (around which the plane waves fade out), a 2×2 mesh of k-points shifted from Γ by 0.5 and 0.5 of a step, Gaussian smearing of 0.02 eV and a dipole correction. Each gas is one molecule in a box, at the same cutoff. Structures were converged on r²SCAN+rVV10's own forces, to 0.03 eV/Å unless a doubt says otherwise, by our optimiser, in which a learned potential only chooses the next point. Each energy is then a single point with a search for lower electronic states, magnetic ones included. The values in HSE06-D3(BJ), rev-vdW-DF2 and RPBE are such single points on r²SCAN+rVV10's structures, and not those methods' own minima or saddles. RPBE has no dispersion term, so can put a state that dispersion binds, as it does a large adsorbed molecule, far too high. The values on a finer k-mesh are single points on the same structures. VASP 6.6.1 repeated r²SCAN+rVV10's single points, with its own PAW datasets and a cutoff of 600 eV.", "search": "Paths were searched with the potential PET-MAD (PET-MAD-S 1.6, learned from r²SCAN without spin), with D3(BJ) added. From 2 choices of reacting atoms it relaxed 101 poses with the bonds half made, tried to climb from 7 of them to saddles, and drove the bonds from 10 other starts, and found 9 paths, repeats included. 3 of the lowest paths were then tried in DFT. The record gives one that runs downhill from the gas if there is one, and otherwise the lowest, preferring those without side reactions. Each saddle has a negative curvature in DFT, and was followed down on both sides. A lower path, or another reaction altogether, may exist. Any barrier between the gas and the path's start wasn't searched for in DFT.", "clusters": "A value “on a cluster” is the slab's in HSE06-D3(BJ), plus the named method's less HSE06-D3(BJ)'s on H15ClSi7, which is cut from each structure around the reacting atoms, with H on its 10 cut bonds. A gas is its own cluster. Those runs are our DFT code's, all-electron and scalar-relativistic, with the functionals in x2c-TZVPPall with added diffuse functions, and with no counterpoise correction. CCSD(T) is on restricted Hartree–Fock orbitals, with a frozen core and frozen natural orbitals, in x2c-TZVPPall, and MP2 adds the step to x2c-QZVPPall with diffuse functions, without extrapolating. Whatever the cluster leaves out, such as most of a molecule's binding by dispersion, stays the hybrid's. As a test of the cut, the change from r²SCAN+rVV10 to HSE06-D3(BJ) in the barrier differs by 0.00 eV between cluster and slab, or 2% of that value.", "zero_point_terms": "They are harmonic, from the vibrations of 13 atoms at and around the reacting bonds, with all the others held. Each is for r²SCAN+rVV10's own states, and needn't suit a method whose value is between others.", "warnings": "The optimiser's points go through the program's interface for dynamics, which can warn of a trajectory's energy whenever the search jumps to an unrelated structure. A real change of electronic state at a given structure shows against its single point, and is then listed as a doubt."}, "known_errors": ["This sort of step missed our check against measurements. Against 3 measured activation energies of hydrides' and HCl's sticking on Si(001) and Ge(001), with zero-point terms added and the lowest of our mechanisms for each, r²SCAN+rVV10 was off by 0.33 eV on average (98% of their mean size), and too low in each. On the same structures the error was 0.26 eV (77%) in HSE06-D3(BJ), 0.21 eV (62%) in rev-vdW-DF2, 0.19 eV (57%) in RPBE. An apparent activation energy of sticking is only a rough measure of the saddle's energy from the gas.", "In 94 random steps of this kind, a second search with two to four times the tries found a path more than 0.1 eV lower, or one with no barrier, in 6, where barriers averaged 1.0 eV. Six slower ones hadn't ended, and neither search can find a mechanism that wasn't among its routes.", "On our structures, mostly of non-metals, VASP's single points repeated 133 of r²SCAN+rVV10's barriers to 0.008 eV on average (1% of their mean size), and 159 reaction energies to 0.012 eV (1%). A finer k-mesh moved such values by under 0.01 eV on average (under 1%), and by 0.17 eV at most.", "Energies are electronic ones, extrapolated to no smearing, with no zero-point, thermal or entropy terms and no spin–orbit coupling. They hold for this slab and coverage, and the slab's size wasn't varied for this case."], "reacting_bonds": {"site_and_mechanism": "SiH₃ goes to a surface Si atom and Cl to the other", "bonds_to_form": ["Si83–Si5", "Cl84–Si2"], "bonds_to_break": ["Si83–Cl84"]}, "outcome": "One saddle was found on the path.", "values": [{"quantity": "barrier", "definition": "The energy of the saddle less that of the path's start.", "eV": {"r²SCAN+rVV10": 0.13, "CCSD(T) on a cluster": 0.21, "HSE06-D3(BJ)": 0.11, "rev-vdW-DF2": 0.16, "RPBE": 0.16, "ωB97M-V on a cluster": 0.2, "r²SCAN+rVV10 on a finer k-mesh": 0.13, "r²SCAN+rVV10 in VASP": 0.14}, "agreement": "The slab's 3 methods with dispersion span 0.05 eV, or 38% of r²SCAN+rVV10's value.", "zero_point_term_to_add_eV": {"r²SCAN+rVV10": -0.01}}, {"quantity": "saddle's energy from the gas", "definition": "The energy of the saddle less that of the reactants apart. It's negative where the saddle lies below the gas's level.", "eV": {"r²SCAN+rVV10": -0.27, "CCSD(T) on a cluster": -0.19, "HSE06-D3(BJ)": -0.4, "rev-vdW-DF2": -0.23, "RPBE": 0.37, "ωB97M-V on a cluster": -0.3, "r²SCAN+rVV10 on a finer k-mesh": -0.27, "r²SCAN+rVV10 in VASP": -0.27}, "agreement": "The slab's 3 methods with dispersion agree on the sign, and span 0.17 eV, or 63% of r²SCAN+rVV10's value. RPBE, without dispersion, has the opposite sign to r²SCAN+rVV10.", "zero_point_term_to_add_eV": {"r²SCAN+rVV10": 0.02}}, {"quantity": "reverse barrier", "definition": "The energy of the saddle less that of the path's end.", "eV": {"r²SCAN+rVV10": 2.14, "CCSD(T) on a cluster": 2.25, "HSE06-D3(BJ)": 2.14, "rev-vdW-DF2": 1.98, "RPBE": 1.89, "ωB97M-V on a cluster": 2.15, "r²SCAN+rVV10 on a finer k-mesh": 2.14, "r²SCAN+rVV10 in VASP": 2.16}, "agreement": "The slab's 3 methods with dispersion span 0.16 eV, or 7% of r²SCAN+rVV10's value.", "zero_point_term_to_add_eV": {"r²SCAN+rVV10": -0.01}}, {"quantity": "largest rise", "definition": "Each method's own largest rise from one state to a later one, between the reactants and the products, among the states that it calculated. In r²SCAN+rVV10 it's from the path's start to the saddle.", "eV": {"r²SCAN+rVV10": 0.13, "CCSD(T) on a cluster": 0.21, "HSE06-D3(BJ)": 0.11, "rev-vdW-DF2": 0.16, "RPBE": 0.37, "ωB97M-V on a cluster": 0.2, "r²SCAN+rVV10 on a finer k-mesh": 0.13, "r²SCAN+rVV10 in VASP": 0.14}, "agreement": "The slab's 3 methods with dispersion span 0.05 eV, or 38% of r²SCAN+rVV10's value.", "zero_point_term_to_add_eV": {"r²SCAN+rVV10": -0.01}}, {"quantity": "adsorption energy", "definition": "The energy of the path's start less that of the reactants apart. It's negative where the gas binds, before it reacts. Only places near the reacting sites were searched.", "eV": {"r²SCAN+rVV10": -0.4, "CCSD(T) on a cluster": -0.39, "HSE06-D3(BJ)": -0.51, "rev-vdW-DF2": -0.39, "RPBE": 0.21, "ωB97M-V on a cluster": -0.5, "r²SCAN+rVV10 on a finer k-mesh": -0.4, "r²SCAN+rVV10 in VASP": -0.41}, "agreement": "The slab's 3 methods with dispersion agree on the sign, and span 0.12 eV, or 30% of r²SCAN+rVV10's value. RPBE, without dispersion, has the opposite sign to r²SCAN+rVV10.", "zero_point_term_to_add_eV": {"r²SCAN+rVV10": 0.03}}, {"quantity": "reaction energy", "definition": "The energy of the path's end less that of the reactants apart. It's negative where the step releases energy. The product is the minimum in which this path ends, and may not be the lowest.", "eV": {"r²SCAN+rVV10": -2.41, "CCSD(T) on a cluster": -2.43, "HSE06-D3(BJ)": -2.54, "rev-vdW-DF2": -2.21, "RPBE": -1.52, "ωB97M-V on a cluster": -2.44, "r²SCAN+rVV10 on a finer k-mesh": -2.41, "r²SCAN+rVV10 in VASP": -2.43}, "agreement": "The slab's 3 methods with dispersion agree on the sign, and span 0.33 eV, or 14% of r²SCAN+rVV10's value. RPBE, without dispersion, has the same sign as r²SCAN+rVV10.", "zero_point_term_to_add_eV": {"r²SCAN+rVV10": 0.04}}], "rate_constants": {"about": "log₁₀ of rates in s⁻¹ over one saddle at one site, by harmonic transition-state theory. Each takes its method's energies, and r²SCAN+rVV10's quantum vibrations of the atoms that the zero-point terms cover, with those under 50 cm⁻¹ raised to that. The spread is that of the methods with dispersion. It isn't the whole error, since tunnelling, other paths, anharmonic motion and the other atoms' entropy are left out. None is given where a barrier is too low for the theory, or from a molecule that the method binds by under 3kT. They haven't been checked against measurements, and aren't rates of growth or etching.", "tables": [{"of": "From the gas over the saddle. It's for a free site and an ideal gas at 1 Torr, and holds while adsorbed molecules mostly desorb again. None is given where they would mostly fill the site.", "rates": [{"celsius": 400, "log10_per_second": {"r²SCAN+rVV10": 3.0, "CCSD(T) on a cluster": 2.4, "HSE06-D3(BJ)": 4.0, "rev-vdW-DF2": 2.7, "RPBE": -1.8, "ωB97M-V on a cluster": 3.2}, "spread_in_decades": 1.6}, {"celsius": 600, "log10_per_second": {"r²SCAN+rVV10": 2.8, "CCSD(T) on a cluster": 2.3, "HSE06-D3(BJ)": 3.5, "rev-vdW-DF2": 2.5, "RPBE": -1.0, "ωB97M-V on a cluster": 2.9}, "spread_in_decades": 1.2}, {"celsius": 800, "log10_per_second": {"r²SCAN+rVV10": 2.6, "CCSD(T) on a cluster": 2.2, "HSE06-D3(BJ)": 3.3, "rev-vdW-DF2": 2.4, "RPBE": -0.4, "ωB97M-V on a cluster": 2.8}, "spread_in_decades": 1.1}, {"celsius": 1000, "log10_per_second": {"r²SCAN+rVV10": 2.6, "CCSD(T) on a cluster": 2.2, "HSE06-D3(BJ)": 3.1, "rev-vdW-DF2": 2.4, "RPBE": 0.0, "ωB97M-V on a cluster": 2.7}, "spread_in_decades": 0.9}]}, {"of": "From the path's start over the saddle. The molecule can desorb instead, so this doesn't rank gases by how readily they react.", "rates": [{"celsius": 400, "log10_per_second": {"r²SCAN+rVV10": 10.8, "CCSD(T) on a cluster": 10.2, "HSE06-D3(BJ)": 11.0, "rev-vdW-DF2": 10.6, "RPBE": null, "ωB97M-V on a cluster": 10.3}, "spread_in_decades": 0.8}, {"celsius": 600, "log10_per_second": {"r²SCAN+rVV10": 11.0, "CCSD(T) on a cluster": 10.6, "HSE06-D3(BJ)": 11.2, "rev-vdW-DF2": 10.9, "RPBE": null, "ωB97M-V on a cluster": 10.6}, "spread_in_decades": 0.6}, {"celsius": 800, "log10_per_second": {"r²SCAN+rVV10": 11.2, "CCSD(T) on a cluster": 10.8, "HSE06-D3(BJ)": 11.3, "rev-vdW-DF2": 11.0, "RPBE": null, "ωB97M-V on a cluster": 10.8}, "spread_in_decades": 0.5}, {"celsius": 1000, "log10_per_second": {"r²SCAN+rVV10": 11.3, "CCSD(T) on a cluster": 10.9, "HSE06-D3(BJ)": 11.3, "rev-vdW-DF2": 11.1, "RPBE": null, "ωB97M-V on a cluster": 11.0}, "spread_in_decades": 0.4}]}, {"of": "Backwards from the path's end over the saddle.", "rates": [{"celsius": 400, "log10_per_second": {"r²SCAN+rVV10": -3.4, "CCSD(T) on a cluster": -4.2, "HSE06-D3(BJ)": -3.4, "rev-vdW-DF2": -2.3, "RPBE": -1.6, "ωB97M-V on a cluster": -3.5}, "spread_in_decades": 1.9}, {"celsius": 600, "log10_per_second": {"r²SCAN+rVV10": 0.2, "CCSD(T) on a cluster": -0.4, "HSE06-D3(BJ)": 0.2, "rev-vdW-DF2": 1.1, "RPBE": 1.7, "ωB97M-V on a cluster": 0.2}, "spread_in_decades": 1.5}, {"celsius": 800, "log10_per_second": {"r²SCAN+rVV10": 2.5, "CCSD(T) on a cluster": 2.0, "HSE06-D3(BJ)": 2.5, "rev-vdW-DF2": 3.3, "RPBE": 3.7, "ωB97M-V on a cluster": 2.5}, "spread_in_decades": 1.3}, {"celsius": 1000, "log10_per_second": {"r²SCAN+rVV10": 4.1, "CCSD(T) on a cluster": 3.7, "HSE06-D3(BJ)": 4.1, "rev-vdW-DF2": 4.7, "RPBE": 5.1, "ωB97M-V on a cluster": 4.1}, "spread_in_decades": 1.0}]}]}, "states": {"about": "All of these are r²SCAN+rVV10's, unless a key names another method. An atom's number is its place in the cell, and a bonded neighbour is any atom within about 1.3 times the sum of the covalent radii, which at a saddle can be a mere contact. Energies count from the surface before the step, with any arriving gas far away. An imaginary wavenumber is from DFT's curvature along a direction that the optimiser's model gave, so its size is a lower limit. Stiff vibrations are the harmonic ones above 1300 cm⁻¹, of the atoms around the reacting bonds alone. Bader's charges are left out where their basins were doubtful, and on a slab with covalent bonds between like atoms, where their signs can mislead. Löwdin's are on another scale, and are too positive by the electrons that their orbitals miss, as their mean shows. A slab's gap and edges are those of the whole thin slab at its k-points, surface states and underside included, so they aren't the material's own. Those points omit Γ, so they can overstate even the slab's gap, and serve only to compare states. Where a molecule has no bound empty level, its LUMO is a state of its box. The dipole is the whole cell's, and is positive where its positive end is on top.", "in_order": [{"state": "the surface before the step", "is": "a minimum", "stiff_vibrations_per_cm": [2136, 2160], "bonded_neighbours_Å": {"Si2": "Si5 2.28, Si4 2.37, Si14 2.41", "Si5": "Si2 2.28, Si17 2.32, Si3 2.34"}, "loewdin_charges_e": {"Si2": -0.14, "Si5": 0.22, "mean of all atoms": 0.04}, "gap_eV": {"r²SCAN+rVV10": 1.0, "HSE06-D3(BJ)": 1.41}, "band_edges_from_the_vacuum_eV": {"r²SCAN+rVV10": {"highest_filled": -5.14, "lowest_empty": -4.15}, "HSE06-D3(BJ)": {"highest_filled": -5.35, "lowest_empty": -3.94}}, "dipole_e_Å": -0.07}, {"state": "the arriving gas", "is": "a molecule of SiH₃Cl", "lengths_Å": {"Si83–Cl84": 2.05}, "stiff_vibrations_per_cm": [2246, 2255, 2256], "bonded_neighbours_Å": {"Si83": "H86 1.48, H85 1.48, H87 1.48, Cl84 2.05", "Cl84": "Si83 2.05"}, "loewdin_charges_e": {"Si83": 0.8, "Cl84": -0.26, "mean of all atoms": 0.06}, "homo_lumo_gap_eV": {"r²SCAN+rVV10": 7.31, "HSE06-D3(BJ)": 7.88}}, {"state": "the path's start", "is": "a minimum", "energy_eV": -0.4, "lengths_Å": {"Si83–Si5": 3.6, "Cl84–Si2": 2.62, "Si83–Cl84": 2.11}, "stiff_vibrations_per_cm": [2114, 2144, 2246, 2280, 2300], "bonded_neighbours_Å": {"Si2": "Si5 2.31, Si14 2.34, Si4 2.35, Cl84 2.62", "Si5": "Si2 2.31, Si3 2.37, Si17 2.38", "Si83": "H87 1.47, H85 1.47, H86 1.48, Cl84 2.11", "Cl84": "Si83 2.11, Si2 2.62"}, "loewdin_charges_e": {"Si2": 0.26, "Si5": -0.23, "Si83": 0.77, "Cl84": -0.13, "mean of all atoms": 0.04}, "gap_eV": {"r²SCAN+rVV10": 1.44, "HSE06-D3(BJ)": 1.87}, "dipole_e_Å": 0.38}, {"state": "the saddle", "is": "a saddle", "energy_eV": -0.27, "lengths_Å": {"Si83–Si5": 2.98, "Cl84–Si2": 2.33, "Si83–Cl84": 2.24}, "angles_deg": {"Cl84–Si83–Si5": 77, "Si83–Cl84–Si2": 99}, "imaginary_wavenumber_per_cm": 135, "stiff_vibrations_per_cm": [2120, 2145, 2168, 2230, 2274], "bonded_neighbours_Å": {"Si2": "Si5 2.30, Si14 2.33, Si4 2.34, Cl84 2.33", "Si5": "Si2 2.30, Si17 2.36, Si3 2.36", "Si83": "H85 1.47, H87 1.48, H86 1.49, Cl84 2.24", "Cl84": "Si83 2.24, Si2 2.33"}, "loewdin_charges_e": {"Si2": 0.28, "Si5": -0.21, "Si83": 0.68, "Cl84": -0.09, "mean of all atoms": 0.04}, "gap_eV": {"r²SCAN+rVV10": 1.76, "HSE06-D3(BJ)": 2.17}, "dipole_e_Å": 0.17}, {"state": "the path's end", "is": "a minimum", "energy_eV": -2.41, "lengths_Å": {"Si83–Si5": 2.36, "Cl84–Si2": 2.09, "Si83–Cl84": 4.04}, "stiff_vibrations_per_cm": [2148, 2150, 2201, 2215, 2242], "bonded_neighbours_Å": {"Si2": "Cl84 2.09, Si4 2.34, Si5 2.35, Si14 2.35", "Si5": "Si2 2.35, Si3 2.35, Si17 2.36, Si83 2.36", "Si83": "H85 1.48, H86 1.49, H87 1.49, Si5 2.36", "Cl84": "Si2 2.09"}, "loewdin_charges_e": {"Si2": 0.37, "Si5": -0.03, "Si83": 0.41, "Cl84": -0.25, "mean of all atoms": 0.04}, "gap_eV": {"r²SCAN+rVV10": 2.06, "HSE06-D3(BJ)": 2.49}, "dipole_e_Å": -0.11}]}, "structures": {"about": "Positions in Å of the reacting groups and the atoms that hold them, with the vacuum along +z. The slab is periodic in its plane, so two bonded atoms may be printed a cell apart. The minima and saddles are r²SCAN+rVV10's.", "the path's start": "Si2 4.01 1.67 14.57; Si3 7.62 1.42 14.86; Si4 1.94 2.75 14.81; Si5 5.84 2.95 15.16; Si14 3.86 -0.03 12.97; Si17 5.74 4.03 13.04; Si83 4.48 1.62 18.22; Cl84 3.73 0.29 16.78; H85 3.85 2.93 18.00; H86 4.02 1.00 19.48; H87 5.95 1.62 18.12", "the saddle": "Si2 3.94 1.58 14.62; Si3 7.61 1.40 14.85; Si4 1.91 2.73 14.82; Si5 5.79 2.88 15.05; Si14 3.84 -0.06 12.96; Si17 5.77 4.08 13.02; Si83 4.97 2.33 17.86; Cl84 4.05 0.62 16.74; H85 4.21 3.60 17.75; H86 4.50 1.68 19.12; H87 6.44 2.35 17.96", "the path's end": "Si2 3.85 1.41 14.84; Si3 7.68 1.35 14.86; Si4 1.91 2.73 14.87; Si5 5.79 2.74 14.92; Si14 3.85 -0.01 12.97; Si17 5.77 4.10 12.99; Si83 5.88 3.71 17.07; Cl84 3.84 0.26 16.59; H85 5.63 5.16 17.11; H86 4.89 3.02 17.93; H87 7.24 3.45 17.61"}, "run_times": ["relaxations with the learned potential PET-MAD and D3(BJ) (82 atoms): 29 s on 8 vCPUs (AMD EPYC).", "search for the step's paths with the learned potential PET-MAD and D3(BJ) (87 atoms): 2,241 s on 16 vCPUs (AMD EPYC).", "r²SCAN+rVV10 relaxation in our DFT code, with the learned potential PET-MAD choosing the steps, 4 runs (82 to 87 atoms): 39 to 127 s each on 16 vCPUs (AMD EPYC, Intel Xeon).", "r²SCAN+rVV10 single point in our DFT code, with a search for lower electronic states, 8 runs (82 to 87 atoms): 77 to 247 s each on 16 vCPUs (AMD EPYC, Intel Xeon).", "r²SCAN+rVV10 relaxation of a molecule in our DFT code, with the learned potential PET-MAD choosing the steps (5 atoms): 15 s on 8 vCPUs (AMD EPYC).", "r²SCAN+rVV10 single point of a molecule in our DFT code, with a search for lower electronic states, 2 runs (5 atoms): 17 to 23 s each on 8 vCPUs (AMD EPYC).", "r²SCAN+rVV10 search for saddles and their ends in our DFT code, with the learned potential PET-MAD choosing the steps (87 atoms): 800 s on 16 vCPUs (AMD EPYC).", "rev-vdW-DF2 single point of a molecule in our DFT code, with a search for lower electronic states (5 atoms): 19 s on 8 vCPUs (AMD EPYC).", "RPBE single point of a molecule in our DFT code, with a search for lower electronic states (5 atoms): 10 s on 8 vCPUs (AMD EPYC).", "HSE06-D3(BJ) single point of a molecule in our DFT code, with a search for lower electronic states (5 atoms): 18 s on 8 vCPUs (AMD EPYC).", "rev-vdW-DF2 single point in our DFT code, with a search for lower electronic states (82 atoms): 45 s on 16 vCPUs (AMD EPYC).", "RPBE single point in our DFT code, with a search for lower electronic states (82 atoms): 38 s on 16 vCPUs (AMD EPYC).", "HSE06-D3(BJ) single point in our DFT code, with a search for lower electronic states (82 atoms): 13 s on one H200.", "rev-vdW-DF2 single points on 3 structures in our DFT code, with a search for lower electronic states (87 atoms): 178 s on 16 vCPUs (AMD EPYC).", "RPBE single points on 3 structures in our DFT code, with a search for lower electronic states (87 atoms): 101 s on 16 vCPUs (AMD EPYC).", "HSE06-D3(BJ) single points on 3 structures in our DFT code, with a search for lower electronic states (87 atoms): 45 s on one H200.", "r²SCAN+rVV10 single points on 3 structures in our DFT code, with a search for lower electronic states (87 atoms): 672 s on 16 vCPUs (AMD EPYC).", "r²SCAN+rVV10 force constants by finite differences in our DFT code, 4 runs (82 to 87 atoms): 237 to 718 s each on 16 vCPUs (AMD EPYC).", "r²SCAN+rVV10 force constants by finite differences in our DFT code (5 atoms): 81 s on 8 vCPUs (AMD EPYC).", "single points of a molecule or a capped cluster in HSE06-D3(BJ), ωB97M-V, r²SCAN+rVV10, in a triple-zeta basis, in our DFT code, 5 runs (5 to 23 atoms): 8 to 38 s each on 8 vCPUs (AMD EPYC).", "CCSD(T) of a molecule or a capped cluster in a triple-zeta basis, with MP2 in a quadruple-zeta one, in our DFT code, 4 runs (18 to 23 atoms): 57 to 267 s each on 16 vCPUs (AMD EPYC).", "CCSD(T) of a molecule or a capped cluster in a triple-zeta basis, with MP2 in a quadruple-zeta one, in our DFT code (5 atoms): 10 s on 8 vCPUs (AMD EPYC)."]}